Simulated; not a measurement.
{"formula": "Hf2Mn3Ge", "space_group": "R-3m", "property": "magnetic ordering temperature, exchange couplings and magnons", "method": {"name": "r²SCAN linear response, with a classical Monte Carlo", "program": "The DFT code and UppASD 6.0.2"}, "notes": ["The spins are turned slightly, with all the electrons free to relax, and the energy is mapped on E = −Σ J e·e over pairs of unit vectors, so a positive J favours parallel spins.", "The model leaves out anisotropy, which can hold a collinear order against a small gain.", "The Curie–Weiss temperature is much rougher than an ordering temperature, and can have the wrong sign where couplings compete.", "A coupling's neighbours are the number of such pairs that an atom of its first site has, on average.", "The values leave out spin–orbit coupling.", "The remaining notes are on the crystal's structure and ground state.", "r²SCAN can give a metal moments that are too large, or that the real one lacks, and can choose the wrong order.", "r²SCAN's large moments on Mn made several metals' volumes over 5% too large in our tests."], "caution": "Some of these results are doubtful; see the notes after them.", "structure": {"cell": {"a": 5.079, "c": 12.687}, "sites": [["Hf", "6c", 0, 0, 0.377], ["Mn", "9d", 0.5, 0, 0.5], ["Ge", "3a", 0, 0, 0]], "relaxed_in": "r²SCAN", "starting_structure": "a calculated one from the Alexandria database"}, "values": {"curie_temperature_K": null, "mean_field_temperature_K": null, "curie_weiss_temperature_K": -1200, "model_keeps_the_order": false, "magnon_bandwidth_meV": null, "mean_spins_with_what_they_induce_μB": {"Mn": 2.22}, "chief_couplings": [{"pair": "Mn–Mn", "distance_Å": 2.54, "neighbours": 4, "spins": "67% opposed", "J_meV": -68.4}, {"pair": "Mn–Mn", "distance_Å": 4.4, "neighbours": 2.67, "spins": "opposed", "J_meV": -9.8}, {"pair": "Mn–Mn", "distance_Å": 4.4, "neighbours": 1.33, "spins": "parallel", "J_meV": 5.3}, {"pair": "Mn–Mn", "distance_Å": 4.48, "neighbours": 1.33, "spins": "parallel", "J_meV": -28.3}, {"pair": "Mn–Mn", "distance_Å": 4.48, "neighbours": 2.67, "spins": "opposed", "J_meV": -12.1}, {"pair": "Mn–Mn", "distance_Å": 5.08, "neighbours": 6, "spins": "parallel", "J_meV": {"from": -27.5, "to": 28.4}}, {"pair": "Mn–Mn", "distance_Å": 5.15, "neighbours": 6, "spins": "parallel", "J_meV": {"from": -18.4, "to": 23.7}}, {"pair": "Mn–Mn", "distance_Å": 5.74, "neighbours": 2.67, "spins": "opposed", "J_meV": 14.1}, {"pair": "Mn–Mn", "distance_Å": 5.74, "neighbours": 2.67, "spins": "parallel", "J_meV": 6.9}, {"pair": "Mn–Mn", "distance_Å": 5.74, "neighbours": 2.67, "spins": "opposed", "J_meV": 2.6}]}, "ground_state": {"method": "r²SCAN", "program": "dft", "energy_above_hull_meV_per_atom": 91, "magnetic_order": "ferrimagnetic"}, "notes_on_the_results": {"notes": ["In this calculation it is a metal. The moment on Hf (0.43 μB) counts as induced, and not as a spin. Induced moments are by Hirshfeld's partitioning.", "All of one atom's couplings add up to: Mn +120 meV. In such a sum each counts as positive where it favours this order. The model fades them out between 12 and 24 Å, and each sum is of the faded ones, though the chief couplings are given whole. Couplings that aren't listed change these sums markedly. Pairs that the crystal's symmetry relates have different couplings in this order, which no Heisenberg model on a rigid lattice would give. One cause may be that the order strains the cell, so that the pairs' lengths differ from those listed by up to 0.08 Å. The couplings are therefore averaged, and then add up to: Mn +86.7 meV. In the model, parallel spins lie 200 meV per spin above this order, with the structure held.", "Cooled in UppASD, the model ends in a spiral or canted state, 79 meV per spin below this order. That gain is 64.5% of the cooled state's energy. In that state the Mn–Mn pairs at 2.54 Å that are parallel in this order have a mean cosine of −0.50, and the Mn–Mn pairs at 2.54 Å that are opposed in this order have a mean cosine of −0.50. That is for the averaged couplings. With those that were calculated, a small turn lowers this order's energy markedly, so a canted state or another order may lie lower.", "In a classical Monte Carlo (UppASD) the cooled state orders at 509 K, against 945 K in mean field. Since that state isn't the collinear order that was calculated, neither of its temperatures is given as a value. Couplings from small turns may not hold so far from the calculated order, so they suggest only that turning some spins would lower it. In a ferrimagnet the Curie–Weiss temperature describes only the susceptibility far above the transition, and says little about the transition itself.", "The response is on a k-mesh of 945 points, with a smearing of 0.1 eV.", "A metal's distant couplings converge slowly. In our test on 142 metals of up to 16 atoms, by the force theorem, a k-mesh 1.5 times as fine, with the couplings faded out by 36 Å, changed the mean-field temperature by a median 1%. It changed those stiffnesses and magnon speeds that we would give as values by a median 3%, and one in ten by over 14%, and it reversed the order's stability against small turns in 9 of the metals.", "The remaining notes are on the crystal's structure and ground state.", "Another structure of this formula, one from Alexandria in space group P6_3/mmc, lies 41 meV per atom below the crystal.", "A non-collinear magnetic order, of which none was calculated, is likely to be lower.", "In its magnetic order, a distortion strains the crystal by up to 1.7% and shifts atoms by up to 0.02 Å, which is averaged out in the structure that is given."]}, "run_times": {"this_property": ["r²SCAN single point (6 atoms, 180 k-points, spin-polarised, light settings): 7 s on 4 vCPUs (AMD EPYC).", "r²SCAN single point with exchange couplings (6 atoms, 945 k-points, spin-polarised): 29 min on 8 vCPUs (Intel Xeon).", "UppASD, classical Heisenberg Monte Carlo temperature scan with the model's ground state (3 spins and 2,756 couplings per cell, supercells of some thousands of spins): 9.3 min on 4 vCPUs (AMD EPYC).", "Together these used 4.6 vCPU-hours."]}}